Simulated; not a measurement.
{"material": "amorphous Zr₅₀Cu₅₀", "nominal_atomic_percent": {"Cu": 50, "Zr": 50}, "how_its_cells_were_made": "The learned potential PET-MAD-S 1.6 cooled 6 melts of about 100 atoms (starting temperature 1700 to 1900 K) at 13 to 15 K/ps, with its pressure corrected to DFT's, to 45% of their starting temperature, and then to 300 K in a few ps. VASP, in r²SCAN at one k-point, without spin, then relaxed each glass's atoms and volume at 0 K. So fast a quench leaves more disorder than a real glass has, and the composition may really crystallise or unmix.", "cell": "Number 1 of 6. One cell's values scatter about the glass's.", "atoms_in_the_cell": {"Cu": 50, "Zr": 50}, "structure": {"method": "A learned potential's quench, relaxed in r²SCAN by VASP.", "cubic_cell_side_angstrom": 12.021, "positions_angstrom": {"Cu": [[1.19, 10.46, 9.77], [3.83, 10.94, 2.04], [9.53, 0.27, 11.83], [9.1, 5.17, 0.69], [5.17, 6.1, 2.43], [10.52, 6.59, 7.17], [8.27, 9.94, 0.69], [11.61, 4.97, 0.88], [6.62, 0.27, 0.02], [2.84, 5.65, 6.3], [3.78, 3.65, 4.86], [4.02, 8.51, 2.0], [0.04, 6.59, 3.22], [0.64, 2.49, 9.46], [5.87, 10.42, 5.24], [2.08, 0.36, 5.94], [7.91, 4.27, 10.76], [9.98, 6.87, 4.63], [8.75, 10.64, 7.34], [5.58, 8.18, 3.93], [4.01, 1.8, 6.98], [6.6, 8.1, 1.61], [7.98, 1.72, 10.68], [10.72, 8.98, 3.8], [6.66, 5.09, 0.79], [6.04, 8.35, 9.76], [0.02, 1.26, 7.24], [6.0, 2.83, 5.82], [3.6, 4.75, 10.98], [3.37, 2.47, 9.93], [6.35, 9.85, 7.76], [5.4, 1.24, 1.9], [8.4, 8.98, 3.07], [4.24, 11.28, 6.91], [1.81, 1.92, 4.04], [2.51, 4.09, 8.53], [8.32, 2.74, 0.93], [5.96, 5.48, 10.23], [0.78, 5.68, 7.59], [2.44, 7.51, 10.75], [10.35, 8.95, 6.17], [9.02, 1.82, 3.27], [2.03, 9.98, 7.17], [8.39, 2.38, 5.47], [8.18, 0.26, 1.83], [8.7, 5.35, 8.74], [0.29, 7.79, 11.88], [11.56, 5.03, 5.42], [6.91, 0.8, 4.03], [9.66, 0.83, 6.79]], "Zr": [[11.14, 2.07, 4.86], [0.61, 8.1, 8.77], [8.44, 5.01, 5.92], [3.64, 0.37, 11.62], [0.19, 11.1, 4.64], [6.59, 6.69, 7.91], [2.34, 9.73, 0.09], [5.19, 3.85, 8.2], [10.68, 10.93, 1.84], [4.76, 6.97, 11.93], [11.45, 10.68, 7.69], [1.71, 2.97, 0.09], [1.08, 4.19, 3.29], [10.18, 7.57, 1.52], [7.71, 8.34, 5.68], [10.56, 9.58, 10.89], [10.4, 3.29, 11.03], [5.49, 5.66, 5.42], [10.0, 4.47, 3.13], [4.28, 1.01, 4.39], [10.83, 3.77, 7.83], [1.63, 3.22, 6.36], [0.95, 5.2, 10.31], [9.06, 8.35, 8.57], [3.12, 10.05, 4.53], [5.49, 0.77, 9.3], [1.65, 0.28, 2.14], [7.91, 7.39, 11.36], [3.93, 3.74, 2.13], [9.09, 11.2, 4.62], [10.51, 6.37, 10.31], [2.01, 6.11, 1.14], [6.71, 3.38, 3.22], [3.1, 6.68, 3.86], [11.16, 1.98, 1.75], [2.25, 0.51, 8.56], [0.38, 0.23, 11.51], [0.71, 7.76, 5.59], [7.75, 10.83, 9.97], [6.27, 10.62, 2.69], [5.67, 2.94, 11.58], [10.28, 0.76, 9.31], [8.03, 2.78, 8.31], [1.09, 9.05, 2.55], [3.64, 6.55, 8.71], [7.71, 6.27, 3.15], [5.5, 9.89, 11.87], [4.3, 8.35, 6.41], [3.87, 9.86, 9.31], [6.83, 0.35, 6.68]]}}, "density": {"method": "The volume that VASP's r²SCAN gave after the learned potential's quench.", "known_error": "Against 31 measured amorphous metals it was 3% high on average, and its root-mean-square error in a change was 9%.", "g_per_cm3": 7.4}, "resistivity": {"method": "Calculated by the Kubo–Greenwood formula, in r²SCAN without spin, by our plane-wave PAW DFT code, at 500 eV on a shifted 3×3×3 mesh. The formula's delta function is broadened to a half-width of 0.1 eV at 1/e of its height. The conductivity is averaged over the axes. The structure is VASP's relaxed one, with no thermal motion, so the temperature enters only by the Fermi function. Spin–orbit coupling, localisation beyond the cell, and a real sample's impurities, voids and surfaces are left out.", "known_error": "It narrowly missed our bar on 93 measured amorphous metals with under 40% of Mn, Fe and Co. It was about 10% low on average, and the root-mean-square error of the logarithm was 26% (32% among films), against 53% for one constant. By a split made afterwards, the 71 that are based on transition metals give 21% against 28%, with 83% of clearly different pairs in the right order, where our bar is 85%. All ten that measure over 300 µΩ cm came out at 0.4 to 0.7 of that. Only one of the 93 held nitrogen, and none was a boride or phosphide of an early transition metal.", "at_300_k_microohm_cm": 167.0, "at_other_broadenings_microohm_cm": {"0.05 eV": 170.0, "0.2 eV": 167.0, "0.4 eV": 162.0}, "notes_on_the_results": {"cautions": ["Among the checked alloys that were calculated at 100 to 200 µΩ cm, one constant did as well as this method (22%), so a small difference from another such alloy may not be real."]}}, "density_of_states": {"method": "Our sums over the same levels, in r²SCAN without spin, by our plane-wave PAW DFT code, each broadened by exp(−x²/s²) with s = 0.15 eV, and counting both spins.", "known_error": "It wasn't checked against measurements. A measured Sommerfeld coefficient is larger than the bare one, by the electrons' coupling to vibrations and spins.", "at_the_fermi_level_per_ev_and_atom": 0.81}, "run_times": ["r²SCAN ground state and Kubo–Greenwood sums in our DFT code (100 atoms): 337 s on 16 vCPUs (AMD EPYC)."]}